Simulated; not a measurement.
{"series": "The Pt–Ti system: Hall coefficients", "what_changes": "the structure, and the share of Ti where the formulas differ", "about": "These values are gathered from the members' own records, and the series may have further members that aren't given here. A pair of members is compared in the methods that have both. The methods disagree on it if two put it in opposite orders, each by more than any stated margin, and it's otherwise too close to tell if one is within that margin. Signs are counted likewise. A percentage is null where the mean size is within the margin. Agreement between methods doesn't show that they're right.", "quantities": [{"quantity": "the mean weak-field Hall coefficient at 295 K, for equal mean free paths, in 1e-10 m³/C", "methods_and_checks": ["Plane-wave PAW DFT, on perfect crystals at zero pressure, some of which may really be disordered, or stable only at another pressure or temperature. The main method is r²SCAN. Every method takes the main one's 0 K lattice. The transport is semiclassical, and the scattering isn't calculated: all states are assumed to have equal paths. The mean is a third of the Hall tensor's trace, and is negative for electrons. Our Hall coefficients missed their lab check, which was fixed beforehand for equal paths. In 15 nonmagnetic compounds at room temperature, two of them silicides and none an aluminide, the main method's differed from the measured ones by a median 59%, with one sign wrong, and 5 of 14 elements' signs were wrong too. For equal times the compounds' differed by 57%, with no sign wrong. With the phonons' own scattering they differed by 39%, with no sign wrong, in the 14 that gave a value. Most of the measurements are of films or were read off figures, and three doubtful ones were left out. Other studies of three of our worst misses, which we looked for only afterwards, differ from those used by up to tenfold and lie nearer to ours, so these figures may overstate our errors up to twofold."], "members": [{"member": "TiPt8 (I4/mmm)", "note": "In HSE06 the program warned of a possible lower state, with a gap or unpaired spins, though true metals can get that warning too. None was searched for. The mean Hall coefficient's sign depends on the scattering: r²SCAN's for equal paths is the opposite of that for equal times, and so may be wrong. In r²SCAN its bands' parts of the mean Hall coefficient for equal paths nearly cancel, so unequal scattering could change even its sign.", "r²SCAN": 0.089, "PBEsol": 0.084, "LAK": 0.102, "HSE06": 0.092, "r²SCAN with spin–orbit coupling": -0.109}, {"member": "TiPt3 (P6_3/mmc)", "r²SCAN": 28.6, "PBEsol": 20.8, "LAK": 35.1, "HSE06": 20.9, "r²SCAN with spin–orbit coupling": 24.8}, {"member": "TiPt3 (Pm-3m)", "note": "The mean Hall coefficient's sign depends on the scattering: r²SCAN's for equal paths is the opposite of that for equal times and the phonons' own scattering in r²SCAN, PBEsol and RPBE, and so may be wrong. At 0 K, finer settings move r²SCAN's Hall tensor for equal paths and times by over 5% of its largest component. In r²SCAN its bands' parts of the mean Hall coefficient for equal paths nearly cancel, so unequal scattering could change even its sign. In r²SCAN, PBEsol and LAK the Hall tensor's terms change sharply with energy, which our row of energies may not resolve, so at 295 K it may be 10% off or more. ", "r²SCAN": -0.952, "PBEsol": -0.379, "LAK": -1.29, "HSE06": -26.6, "r²SCAN with spin–orbit coupling": -8.59}, {"member": "Ti3Pt5 (Ibam)", "note": "In HSE06 the program warned of a possible lower state, with a gap or unpaired spins, though true metals can get that warning too. None was searched for.", "r²SCAN": 1.55, "PBEsol": 1.57, "LAK": 1.58, "HSE06": 2.33, "r²SCAN with spin–orbit coupling": 2.79}], "agreement": {"margin": 0.05, "all methods": {"on_each_member's_sign": {"agree": 3, "disagree": 1}, "on_each_pair's_order": {"agree": 6, "disagree": 0}}, "PBEsol against r²SCAN": {"on_each_member's_sign": {"agree": 4, "disagree": 0}, "on_each_pair's_order": {"agree": 6, "disagree": 0}, "mean_difference": -1.8, "mean_absolute_difference_as_percent_of_the_mean_size": 26.9, "mean_absolute_difference_in_changes_between_members_as_percent_of_their_mean_size": 27.9}, "LAK against r²SCAN": {"on_each_member's_sign": {"agree": 4, "disagree": 0}, "on_each_pair's_order": {"agree": 6, "disagree": 0}, "mean_difference": 1.55, "mean_absolute_difference_as_percent_of_the_mean_size": 22.1, "mean_absolute_difference_in_changes_between_members_as_percent_of_their_mean_size": 22.8}, "HSE06 against r²SCAN": {"on_each_member's_sign": {"agree": 4, "disagree": 0}, "on_each_pair's_order": {"agree": 6, "disagree": 0}, "mean_difference": -8.14, "mean_absolute_difference_as_percent_of_the_mean_size": 109.4, "mean_absolute_difference_in_changes_between_members_as_percent_of_their_mean_size": 96.5}, "r²SCAN with spin–orbit coupling against r²SCAN": {"on_each_member's_sign": {"agree": 3, "disagree": 1}, "on_each_pair's_order": {"agree": 6, "disagree": 0}, "mean_difference": -2.6, "mean_absolute_difference_as_percent_of_the_mean_size": 41.3, "mean_absolute_difference_in_changes_between_members_as_percent_of_their_mean_size": 33.6}}}, {"quantity": "the mean weak-field Hall coefficient at 295 K, for equal relaxation times, in 1e-10 m³/C", "methods_and_checks": ["Plane-wave PAW DFT, on perfect crystals at zero pressure, some of which may really be disordered, or stable only at another pressure or temperature. The main method is r²SCAN. Every method takes the main one's 0 K lattice. The transport is semiclassical, and the scattering isn't calculated: all states are assumed to have equal times. The mean is a third of the Hall tensor's trace, and is negative for electrons. Our Hall coefficients missed their lab check, which was fixed beforehand for equal paths. In 15 nonmagnetic compounds at room temperature, two of them silicides and none an aluminide, the main method's differed from the measured ones by a median 59%, with one sign wrong, and 5 of 14 elements' signs were wrong too. For equal times the compounds' differed by 57%, with no sign wrong. With the phonons' own scattering they differed by 39%, with no sign wrong, in the 14 that gave a value. Most of the measurements are of films or were read off figures, and three doubtful ones were left out. Other studies of three of our worst misses, which we looked for only afterwards, differ from those used by up to tenfold and lie nearer to ours, so these figures may overstate our errors up to twofold."], "members": [{"member": "TiPt8 (I4/mmm)", "note": "In HSE06 the program warned of a possible lower state, with a gap or unpaired spins, though true metals can get that warning too. None was searched for. The mean Hall coefficient's sign depends on the scattering: r²SCAN's for equal paths is the opposite of that for equal times, and so may be wrong. In r²SCAN its bands' parts of the mean Hall coefficient for equal paths nearly cancel, so unequal scattering could change even its sign.", "r²SCAN": -1.14, "PBEsol": -0.982, "LAK": -1.26, "HSE06": -1.16, "r²SCAN with spin–orbit coupling": -1.53}, {"member": "TiPt3 (P6_3/mmc)", "r²SCAN": 107.0, "PBEsol": 102.0, "LAK": 98.9, "HSE06": 162.0, "r²SCAN with spin–orbit coupling": 107.0}, {"member": "TiPt3 (Pm-3m)", "note": "The mean Hall coefficient's sign depends on the scattering: r²SCAN's for equal paths is the opposite of that for equal times and the phonons' own scattering in r²SCAN, PBEsol and RPBE, and so may be wrong. At 0 K, finer settings move r²SCAN's Hall tensor for equal paths and times by over 5% of its largest component. In r²SCAN its bands' parts of the mean Hall coefficient for equal paths nearly cancel, so unequal scattering could change even its sign. In r²SCAN, PBEsol and LAK the Hall tensor's terms change sharply with energy, which our row of energies may not resolve, so at 295 K it may be 10% off or more. ", "r²SCAN": 12.9, "PBEsol": 13.5, "LAK": 13.2, "HSE06": 9.52, "r²SCAN with spin–orbit coupling": 6.32}, {"member": "Ti3Pt5 (Ibam)", "note": "In HSE06 the program warned of a possible lower state, with a gap or unpaired spins, though true metals can get that warning too. None was searched for.", "r²SCAN": 2.99, "PBEsol": 3.2, "LAK": 2.91, "HSE06": 2.94, "r²SCAN with spin–orbit coupling": 2.91}], "agreement": {"margin": 0.05, "all methods": {"on_each_member's_sign": {"agree": 4, "disagree": 0}, "on_each_pair's_order": {"agree": 6, "disagree": 0}}, "PBEsol against r²SCAN": {"on_each_member's_sign": {"agree": 4, "disagree": 0}, "on_each_pair's_order": {"agree": 6, "disagree": 0}, "mean_difference": -1.01, "mean_absolute_difference_as_percent_of_the_mean_size": 4.8, "mean_absolute_difference_in_changes_between_members_as_percent_of_their_mean_size": 5.0}, "LAK against r²SCAN": {"on_each_member's_sign": {"agree": 4, "disagree": 0}, "on_each_pair's_order": {"agree": 6, "disagree": 0}, "mean_difference": -2.0, "mean_absolute_difference_as_percent_of_the_mean_size": 6.9, "mean_absolute_difference_in_changes_between_members_as_percent_of_their_mean_size": 7.5}, "HSE06 against r²SCAN": {"on_each_member's_sign": {"agree": 4, "disagree": 0}, "on_each_pair's_order": {"agree": 6, "disagree": 0}, "mean_difference": 12.9, "mean_absolute_difference_as_percent_of_the_mean_size": 47.1, "mean_absolute_difference_in_changes_between_members_as_percent_of_their_mean_size": 52.4}, "r²SCAN with spin–orbit coupling against r²SCAN": {"on_each_member's_sign": {"agree": 4, "disagree": 0}, "on_each_pair's_order": {"agree": 6, "disagree": 0}, "mean_difference": -1.76, "mean_absolute_difference_as_percent_of_the_mean_size": 5.7, "mean_absolute_difference_in_changes_between_members_as_percent_of_their_mean_size": 6.0}}}, {"quantity": "the transverse magnetoresistance at 295 K, in 10 T and for a path of 10 nm, in %", "methods_and_checks": ["Plane-wave PAW DFT, on perfect crystals at zero pressure, some of which may really be disordered, or stable only at another pressure or temperature. The main method is r²SCAN. Every method takes the main one's 0 K lattice. The transport is semiclassical, and the scattering isn't calculated: all states are assumed to have equal paths. It's a mean over three axes at right angles, and has no lab check."], "members": [{"member": "TiPt8 (I4/mmm)", "note": "In HSE06 the program warned of a possible lower state, with a gap or unpaired spins, though true metals can get that warning too. None was searched for.", "r²SCAN": 3.1, "PBEsol": 3.1, "LAK": 3.1, "HSE06": 3.1, "r²SCAN with spin–orbit coupling": 1.8}, {"member": "TiPt3 (P6_3/mmc)", "r²SCAN": 3.3, "PBEsol": 4.1, "LAK": 3.2, "HSE06": 2.7, "r²SCAN with spin–orbit coupling": 2.9}, {"member": "TiPt3 (Pm-3m)", "r²SCAN": 2.5, "PBEsol": 2.5, "LAK": 2.6, "HSE06": 1.3, "r²SCAN with spin–orbit coupling": 1.8}, {"member": "Ti3Pt5 (Ibam)", "note": "In HSE06 the program warned of a possible lower state, with a gap or unpaired spins, though true metals can get that warning too. None was searched for.", "r²SCAN": 2.4, "PBEsol": 2.6, "LAK": 2.4, "HSE06": 2.3, "r²SCAN with spin–orbit coupling": 1.7}], "agreement": {"margin": 0.01, "all methods": {"on_each_member's_sign": {"agree": 4, "disagree": 0}, "on_each_pair's_order": {"agree": 3, "disagree": 2, "too_close_to_tell": 1}}, "PBEsol against r²SCAN": {"on_each_member's_sign": {"agree": 4, "disagree": 0}, "on_each_pair's_order": {"agree": 5, "disagree": 1}, "mean_difference": 0.25, "mean_absolute_difference_as_percent_of_the_mean_size": 8.8, "mean_absolute_difference_in_changes_between_members_as_percent_of_their_mean_size": 78.8}, "LAK against r²SCAN": {"on_each_member's_sign": {"agree": 4, "disagree": 0}, "on_each_pair's_order": {"agree": 6, "disagree": 0}, "mean_difference": 0.0, "mean_absolute_difference_as_percent_of_the_mean_size": 1.8, "mean_absolute_difference_in_changes_between_members_as_percent_of_their_mean_size": 18.2}, "HSE06 against r²SCAN": {"on_each_member's_sign": {"agree": 4, "disagree": 0}, "on_each_pair's_order": {"agree": 4, "disagree": 2}, "mean_difference": -0.475, "mean_absolute_difference_as_percent_of_the_mean_size": 16.8, "mean_absolute_difference_in_changes_between_members_as_percent_of_their_mean_size": 124.2}, "r²SCAN with spin–orbit coupling against r²SCAN": {"on_each_member's_sign": {"agree": 4, "disagree": 0}, "on_each_pair's_order": {"agree": 5, "disagree": 0, "too_close_to_tell": 1}, "mean_difference": -0.775, "mean_absolute_difference_as_percent_of_the_mean_size": 27.4, "mean_absolute_difference_in_changes_between_members_as_percent_of_their_mean_size": 81.8}}}]}